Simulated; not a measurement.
{"formula": "C5H4AgF3N2O3S", "space_group": "C2/c", "property": "refractive index and optical absorption", "method": {"name": "r²SCAN+rVV10 by independent particles, moved to HSE06's gap, without excitons, local fields, phonons or spin–orbit coupling", "program": "dft", "known_error": "In our tests on 54 crystals with direct gaps over 1.2 eV, it missed the refractive index measured below the gap by 3% on average, while Abbe numbers were about a quarter too high, and absorption near the edge was often only half the measured."}, "notes": ["Local fields would lower the index and the absorption most for light polarised perpendicular to its chains.", "The onsets share the error of HSE06's gap. In our tests on 80 compounds of Cu or Ag, HSE06 missed the measured gap by 0.35 eV on average, and was usually too narrow.", "Coordinates of k are in the reciprocal axes of the conventional cell.", "The remaining notes are on the crystal's structure and ground state.", "r²SCAN+rVV10 puts Cu's and Ag's filled d levels too high, so such a compound's gap is typically 0.6 to 1.1 eV too narrow, and can close."], "values": {"refractive_index_at_long_wavelengths": 1.67, "electronic_permittivity": 2.79, "refractive_index_at_589_nm": 1.7, "refractive_index_at_589_nm_by_polarisation": {"at 16° from a": 1.6, "along b": 1.71, "at 14° from c": 1.79}, "birefringence_at_long_wavelengths": 0.174, "birefringence_at_589_nm": 0.194, "abbe_number": 30, "onset_of_direct_absorption_at_1_per_μm_eV": 3.19, "onset_above_band_gap_eV": 0.09, "onset_of_direct_absorption_at_10_per_μm_eV": 5.09, "direct_absorption_at_589_nm_per_μm": 0, "efficiency_of_an_ideal_solar_cell_0.5_μm_thick_by_direct_absorption_percent": 1.5}, "structure": {"cell": {"a": 17.877, "b": 5.166, "c": 18.887, "beta": 92.52}, "sites": [["Ag", "8f", 0.219, 0.1046, 0.2145], ["C", "8f", 0.0403, 0.1917, 0.6308], ["C", "8f", 0.119, 0.1737, 0.4233], ["C", "8f", 0.1313, 0.1959, 0.3513], ["C", "8f", 0.1505, 0.0348, 0.959], ["C", "8f", 0.1919, 0.2082, 0.9201], ["O", "8f", 0.1157, 0.4293, 0.0775], ["O", "8f", 0.134, 0.4777, 0.7049], ["O", "8f", 0.1845, 0.1849, 0.6169], ["N", "8f", 0.1722, 0.0255, 0.3171], ["N", "8f", 0.2021, 0.1781, 0.8514], ["H", "8f", 0.0855, 0.3159, 0.4498], ["H", "8f", 0.1092, 0.3527, 0.3186], ["H", "8f", 0.1434, 0.0679, 0.0147], ["H", "8f", 0.2182, 0.3786, 0.9436], ["S", "8f", 0.1281, 0.3797, 0.6326], ["F", "8f", 0.0178, 0.343, 0.8534], ["F", "8f", 0.0263, 0.0947, 0.5658], ["F", "8f", 0.0439, -0.0033, 0.6771]], "relaxed_in": "r²SCAN+rVV10", "starting_structure": "a measured one from the Crystallography Open Database"}, "ground_state": {"method": "r²SCAN+rVV10", "program": "dft", "energy_above_hull_meV_per_atom": 325, "magnetic_order": "none"}, "notes_on_the_results": {"notes": ["Every transition is moved up by 1.24 eV, which makes the least direct gap 3.09 eV, as in HSE06. That is also its band gap.", "The transition across r²SCAN+rVV10's least direct gap, at the zone-boundary point k = (1, 0, 0), is forbidden or nearly so: its Kane energy 2|p|²/m is under 0.01 eV. No transition at that point up to 3.0 eV higher has a mean Kane energy of 1 eV.", "Some polarisation reaches 1 per μm at 3.12 eV, and each has done so by 3.67 eV. But they don't all reach it at once until 4.68 eV.", "Up to 10 eV, the mean ε₂, smoothed by 0.1 eV, has 5 peaks, of which the lowest in energy and the most prominent are 0.30 at 4.2 eV, 1.1 at 5.2 eV, 2.5 at 6.7 eV and 2.3 at 7.6 eV.", "Sunlight (AM1.5G) offers 1.4 mA/cm² above the band gap of 3.09 eV, of which a film 500 nm thick on a mirror, with no reflection at its front, absorbs 0.6. With only the radiative loss of a perfect absorber with that gap, a film's efficiency would be 1.5%.", "The remaining notes are on the crystal's structure and ground state.", "Its volume ends 9% smaller than in the measured structure from which it began. The calculation leaves out thermal and zero-point expansion."]}, "run_times": {"this_property": ["HSE06 single point with band energies (76 atoms, 15 k-points, bands at 5 k-points): 37 s on 32 vCPUs (AMD EPYC).", "r²SCAN+rVV10 single point with independent-particle optics (76 atoms, 24 k-points, 395 bands, k·p interpolation between the k-points): 1.9 min on 16 vCPUs (Intel Xeon).", "r²SCAN+rVV10 single point with independent-particle optics (76 atoms, 24 k-points, 1 k-point for the optics, 101 empty bands): 1.9 min on 16 vCPUs (Intel Xeon).", "Together these used 81 vCPU-minutes."]}}